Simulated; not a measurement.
{"formula": "Ba3SnTeS4", "space_group": "Cmcm", "property": "refractive index and optical absorption", "method": {"name": "r²SCAN+rVV10 by independent particles, moved to HSE06's gap, without excitons, local fields, phonons or spin–orbit coupling", "program": "dft", "known_error": "In our tests on 54 crystals with direct gaps over 1.2 eV, it missed the refractive index measured below the gap by 3% on average, while Abbe numbers were about a quarter too high, and absorption near the edge was often only half the measured."}, "notes": ["If p, d or f levels of Te form a band edge, spin–orbit coupling mixes them, which can brighten a weak or forbidden transition, though not one that parity forbids, and can shrink the spread between polarisations.", "The onsets share the error of HSE06's gap. In our tests on 150 semiconductors to which it gave 1 to 4 eV, HSE06 missed the measured gap by 0.3 eV on average, and was up to about 1 eV too narrow in ionic ones.", "The remaining notes are on the crystal's structure and ground state.", "The gap in r²SCAN+rVV10 is typically 20 to 30% too narrow, by our tests.", "With spin–orbit coupling a gap in r²SCAN+rVV10 is usually too narrow, so it needn't be nearer the real one than the gap without."], "caution": "Some of these results are doubtful; see the notes after them.", "structure": {"cell": {"a": 6.968, "b": 16.442, "c": 9.795}, "sites": [["Ba", "4c", 0, 0.0498, 0.25], ["Ba", "8f", 0, 0.3456, 0.0164], ["Sn", "4c", 0, 0.8162, 0.25], ["Te", "4c", 0, 0.504, 0.25], ["S", "8f", 0, 0.1068, 0.5475], ["S", "8g", 0.2264, 0.2313, 0.25]], "relaxed_in": "r²SCAN+rVV10", "starting_structure": "a calculated one from the Open Quantum Materials Database"}, "values": {"refractive_index_at_long_wavelengths": 2.3, "electronic_permittivity": 5.28, "refractive_index_at_589_nm": 2.43, "refractive_index_at_589_nm_by_polarisation": {"along a": 2.43, "along b": 2.41, "along c": 2.44}, "birefringence_at_long_wavelengths": 0.029, "birefringence_at_589_nm": 0.032, "abbe_number": 13, "onset_of_direct_absorption_at_1_per_μm_eV": 2.96, "onset_above_band_gap_eV": 0.2, "onset_of_direct_absorption_at_10_per_μm_eV": 3.72, "direct_absorption_at_589_nm_per_μm": 0, "efficiency_of_an_ideal_solar_cell_0.5_μm_thick_by_direct_absorption_percent": 4.7}, "ground_state": {"method": "r²SCAN+rVV10", "program": "dft", "energy_above_hull_meV_per_atom": 10, "magnetic_order": "none"}, "notes_on_the_results": {"notes": ["Every transition is moved up by 0.51 eV, which makes the least direct gap 2.79 eV, as in HSE06. The band gap in HSE06 is 2.76 eV, and without phonons nothing is absorbed between the two.", "The transition across r²SCAN+rVV10's least direct gap, at Γ, is weak: its Kane energy 2|p|²/m is 0.56 eV, as a mean over polarisations (1.7 along a, 0.00 along b and 0.00 along c). That is summed over the 2 transitions within about 0.03 eV of the lowest. The first transition at that point whose mean Kane energy is 1 eV or more lies 0.78 eV higher.", "Some polarisation reaches 1 per μm at 2.88 eV, and at 3.53 eV all of them do, a spread of 0.65 eV. By axis, it is first reached at 2.88 eV along a, 3.53 eV along b and 2.97 eV along c.", "Up to 10 eV, the mean ε₂, smoothed, has a peak of 8.7 at 5.7 eV.", "Sunlight (AM1.5G) offers 3.5 mA/cm² above the band gap of 2.76 eV, of which a film 500 nm thick on a mirror, with no reflection at its front, absorbs 2.1. With only the radiative loss of a perfect absorber with that gap, a film's efficiency would be 4.7%.", "Spin–orbit coupling, which is left out, narrows the least direct gap by 0.15 eV, and may move the onsets by as much. The Abbe number would be lower, with the edge so near to blue light."]}, "run_times": {"this_property": ["HSE06 single point (18 atoms, 32 k-points): 29 s on 32 vCPUs (AMD EPYC).", "r²SCAN+rVV10 single point with independent-particle optics, 2 runs (18 atoms, 45 k-points): 63 s (1 k-point for the optics, 65 empty bands) and 14 min (128 empty bands) on 4 vCPUs (AMD EPYC).", "Together these used 74 vCPU-minutes."]}}